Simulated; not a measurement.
{"material": "amorphous SiO₂/largely crystalline HfO₂ with an oxide layer of 75% U and 25% Be", "family": "dipole layers between amorphous silica and largely crystalline hafnia", "design": {"dopant": "Be", "codopant": "U", "share": 75}, "added_cations_1e14_per_cm2": {"Be": 1.81, "U": 5.44}, "method": "Learned potentials made this structure. NEP89 quenched the two films, and PET-MAD relaxed them, and then, with every mass set to 25 u, melted the middle of the stack at 5000 K, held it at 3200 K for 4.5 ps, cooled it to 1400 K in 9 ps and then to 100 K, and relaxed it. r²SCAN at 500 eV (PAW, Γ point, dipole correction) then relaxed it for up to 12 steps, towards 0.12 eV/Å. Atoms tagged 0 stayed where the potentials put them, and those tagged 2 moved as one body. The undoped stacks' and crystalline oxides' values were calculated beforehand in the DFT code, with the same PAW files. A threshold shift is the vacuum step of a blank, which is the same stack with a layer of HfO₂, less this stack's.", "check_against_measurements": "This method missed its check: for six elements, differences between mean shifts were 0.32 V off, where 0.25 was allowed and predicting no change gives 0.44. That supports a large change's direction, and not its size. The other quantities are unchecked. No measured shift was compared for Be. No measured shift was compared for U.", "limits": "There is no silicon channel, gate metal or fixed charge, and the layer was put at the interface by hand. The potentials have no explicit long-range electrostatics. PET-MAD's energies favour large dipoles more than r²SCAN's do, so it probably exaggerates differences between layers. The slab's free faces can set its gap. The melt's height is fixed by an assumed volume for each oxide, which the added thickness mostly repeats.", "note": "This is one small glass. Its step scatters from glass to glass by 0.6 to 1.2 V, depending on the layer, so only the mean of many is a prediction. A state's shares are as the DFT code divides it among the atoms, and another division would give other shares.", "zero_of_the_shifts": "The blank only adds HfO₂ to HfO₂, which should shift nothing, yet its vacuum step lies 0.26 ± 0.05 V from that of the stack with no layer, for an unknown cause. So the zero of these shifts is unsure by about that much, and those from the blank were mostly more negative than the measured ones. This layer's mean shift is negative from the blank and positive from the stack with no layer, so the calculation doesn't show which way it moves a threshold.", "threshold_shift_of_all_cells_V": {"mean": -0.044, "standard_error": 0.062, "cells": 123, "mean_from_the_stack_with_no_layer": 0.228}, "r2SCAN": {"vacuum_step_hafnia_less_silica_eV": -0.548, "slab_gap_eV": 0.82, "highest_filled_state_shares": {"Si": 0.0, "O": 0.96, "Hf": 0.04, "U": 0.0, "Be": 0.0}, "lowest_empty_state_shares": {"Si": 0.01, "O": 0.13, "Hf": 0.0, "U": 0.87, "Be": 0.0}, "threshold_shift_V": -0.925, "largest_force_left_eV_per_angstrom": 0.093, "dopants": {"Be": {"effective_coordination_number": 3.41, "oxygen_bond_angstrom": 1.581, "share_of_its_oxygens_on_Si": 0.43, "share_of_its_oxygens_on_Hf": 0.71}, "U": {"effective_coordination_number": 4.83, "oxygen_bond_angstrom": 2.019, "share_of_its_oxygens_on_Si": 0.38, "share_of_its_oxygens_on_Hf": 0.38}}, "Si_O_Si_bridges": 41, "oxygens_on_one_Si": 14, "O_O_bonds": 0}, "structure_from_the_learned_potentials": {"cell_angstrom": [10.5, 10.5, 30.0], "elements": "Si Si O O O O O Si O O Si O O O Si O O O Si O O Si Si O O O O Si O O O O Si O Si O Si O Si O O O O O Si O Si Si Si O O Si Si O O O O O O Si O O O O O Si O Si Si O Si O O O O Hf O Hf Hf Hf O O O O O O Hf Hf Hf O O O Hf Hf Hf O O O O O Hf O O O O Hf Hf O O Hf O Hf O O O Hf Hf O O O Hf Hf O O Hf O Hf Hf O Hf O Hf O O O O O O O O O O O O U U O O O O O O O O U Be O Be O O O O O O O O U U O U O O", "tags": "0001110101000000110010010001101100011110110111111000000001011011000101102221221221121121121221121121222211112222121212121211112221221111111122221111111111111111111111111111", "positions_angstrom": [[7.484, 8.54, 6.264], [7.099, 0.85, 6.252], [1.597, 6.34, 5.921], [6.239, 1.323, 11.934], [0.199, 9.788, 13.74], [7.957, 2.396, 10.269], [4.735, 9.194, 8.93], [1.226, 7.685, 10.982], [6.748, 2.186, 5.386], [8.492, 10.481, 11.505], [2.865, 2.581, 6.389], [6.34, 3.605, 7.496], [8.898, 7.745, 6.31], [1.711, 3.65, 5.952], [1.023, 4.974, 6.563], [5.766, 0.5, 7.152], [1.706, 7.435, 12.497], [9.787, 10.144, 16.364], [5.43, 6.338, 6.027], [4.28, 2.982, 5.748], [7.827, 5.956, 12.152], [6.027, 9.98, 8.402], [9.657, 0.68, 8.082], [9.597, 4.577, 9.528], [5.428, 6.012, 7.642], [2.886, 7.628, 7.878], [1.308, 4.886, 8.165], [5.027, 6.594, 13.669], [4.504, 5.167, 14.317], [9.919, 5.189, 6.371], [6.672, 0.226, 9.637], [7.405, 8.616, 15.989], [6.574, 5.019, 8.279], [10.076, 2.051, 8.877], [5.82, 3.424, 5.955], [2.255, 3.621, 10.457], [7.368, 0.978, 10.855], [10.207, 2.954, 11.358], [9.522, 4.467, 15.029], [6.456, 7.503, 5.597], [2.827, 1.101, 10.333], [1.013, 6.114, 10.532], [7.07, 8.876, 7.812], [3.947, 7.746, 14.023], [6.496, 5.39, 11.503], [6.455, 5.14, 9.878], [5.302, 2.656, 11.829], [1.99, 0.718, 11.682], [9.802, 9.883, 10.729], [3.097, 2.569, 7.988], [2.08, 8.963, 5.792], [1.762, 10.338, 6.622], [2.645, 7.499, 6.274], [8.332, 1.097, 7.272], [2.472, 10.2, 8.066], [7.482, 9.965, 5.452], [10.321, 6.966, 8.322], [2.343, 8.521, 10.158], [4.007, 6.961, 5.584], [0.299, 5.622, 9.17], [4.454, 9.642, 17.225], [2.395, 1.121, 5.868], [9.448, 10.009, 9.153], [6.241, 3.913, 12.118], [0.201, 0.15, 6.952], [9.241, 6.435, 7.2], [7.943, 5.784, 7.892], [9.417, 3.019, 9.967], [3.154, 8.936, 8.8], [0.559, 0.282, 11.091], [3.202, 2.544, 9.659], [5.884, 4.93, 5.299], [5.862, 4.294, 22.684], [5.864, 7.794, 22.677], [8.39, 0.8, 22.878], [1.416, 7.743, 20.097], [8.387, 7.799, 22.875], [4.606, 0.794, 24.261], [7.766, 0.891, 20.143], [9.855, 4.296, 24.273], [3.136, 7.791, 22.868], [3.65, 4.165, 17.097], [8.874, 3.042, 15.413], [0.615, 0.807, 22.68], [5.232, 6.338, 16.851], [7.608, 4.787, 17.582], [4.607, 4.292, 24.267], [10.092, 9.782, 18.369], [7.44, 2.654, 16.678], [5.896, 2.546, 24.641], [4.698, 2.791, 10.293], [0.611, 4.294, 22.69], [9.856, 7.797, 24.262], [6.39, 9.737, 17.515], [1.0, 4.431, 20.438], [3.456, 2.54, 24.696], [1.903, 9.501, 20.95], [8.143, 9.873, 18.643], [0.647, 9.549, 24.624], [2.229, 4.361, 13.827], [2.024, 9.545, 23.157], [0.614, 7.793, 22.68], [3.14, 0.797, 22.871], [3.457, 9.542, 24.682], [3.277, 1.783, 15.937], [1.422, 0.826, 20.271], [4.573, 3.959, 20.973], [7.358, 2.702, 21.026], [8.706, 6.052, 24.695], [9.859, 0.798, 24.265], [5.866, 0.804, 22.682], [2.02, 2.544, 23.17], [9.9, 8.14, 19.854], [5.895, 9.545, 24.629], [3.48, 7.218, 19.34], [7.272, 6.047, 23.167], [7.191, 6.556, 16.555], [8.387, 4.297, 22.887], [1.055, 0.687, 18.213], [3.457, 6.047, 24.693], [7.906, 7.887, 20.088], [7.274, 9.549, 23.165], [1.696, 2.618, 21.037], [10.251, 8.354, 10.977], [7.738, 4.247, 19.611], [3.25, 0.731, 19.225], [4.604, 7.792, 24.257], [2.019, 6.041, 23.169], [8.708, 9.548, 24.693], [2.906, 0.303, 17.255], [0.646, 6.049, 24.641], [7.272, 2.548, 23.172], [4.592, 2.142, 20.812], [7.912, 2.356, 18.609], [7.404, 9.536, 21.07], [5.952, 0.466, 19.213], [7.616, 6.047, 20.828], [7.0, 0.761, 16.407], [1.742, 6.11, 21.18], [1.114, 5.896, 18.802], [8.708, 2.547, 24.701], [5.895, 6.046, 24.633], [0.648, 2.544, 24.644], [3.136, 4.293, 22.884], [9.121, 9.158, 14.865], [2.074, 8.73, 14.03], [9.887, 0.546, 20.051], [8.526, 8.037, 13.523], [6.851, 7.691, 18.402], [3.022, 4.401, 19.755], [4.261, 2.567, 13.058], [0.186, 4.814, 16.101], [5.239, 6.333, 12.063], [1.245, 8.523, 18.154], [3.873, 5.719, 18.204], [4.644, 1.017, 19.799], [2.491, 6.537, 16.532], [7.829, 6.491, 13.608], [6.439, 6.781, 14.413], [2.175, 9.75, 15.649], [2.731, 10.074, 12.541], [0.44, 7.682, 15.064], [9.282, 7.273, 17.182], [9.69, 4.238, 19.85], [10.145, 4.382, 13.532], [1.716, 1.952, 12.691], [0.632, 6.7, 16.924], [1.191, 3.914, 12.295], [5.794, 3.211, 15.719], [3.954, 3.41, 14.998], [5.609, 4.689, 19.495], [8.468, 5.714, 14.98]]}, "structure_after_r2SCAN": {"cell_angstrom": [10.5, 10.5, 30.0], "elements": "Si Si O O O O O Si O O Si O O O Si O O O Si O O Si Si O O O O Si O O O O Si O Si O Si O Si O O O O O Si O Si Si Si O O Si Si O O O O O O Si O O O O O Si O Si Si O Si O O O O Hf O Hf Hf Hf O O O O O O Hf Hf Hf O O O Hf Hf Hf O O O O O Hf O O O O Hf Hf O O Hf O Hf O O O Hf Hf O O O Hf Hf O O Hf O Hf Hf O Hf O Hf O O O O O O O O O O O O U U O O O O O O O O U Be O Be O O O O O O O O U U O U O O", "tags": "0001110101000000110010010001101100011110110111111000000001011011000101102221221221121121121221121121222211112222121212121211112221221111111122221111111111111111111111111111", "positions_angstrom": [[7.484, 8.54, 6.264], [7.099, 0.85, 6.252], [1.597, 6.34, 5.921], [6.28, 1.418, 11.925], [0.406, 10.024, 13.49], [8.002, 2.439, 10.274], [4.735, 9.194, 8.93], [1.261, 7.692, 11.009], [6.748, 2.186, 5.386], [8.578, 10.584, 11.494], [2.865, 2.581, 6.389], [6.34, 3.605, 7.496], [8.898, 7.745, 6.31], [1.711, 3.65, 5.952], [1.023, 4.974, 6.563], [5.766, 0.5, 7.152], [1.759, 7.442, 12.534], [10.089, 10.542, 16.11], [5.43, 6.338, 6.027], [4.28, 2.982, 5.748], [7.929, 6.146, 12.052], [6.027, 9.98, 8.402], [9.657, 0.68, 8.082], [9.63, 4.586, 9.547], [5.428, 6.012, 7.642], [2.886, 7.628, 7.878], [1.308, 4.886, 8.165], [5.143, 6.757, 13.578], [4.416, 5.415, 14.205], [9.919, 5.189, 6.371], [6.684, 0.235, 9.644], [7.775, 8.911, 15.818], [6.574, 5.019, 8.279], [10.076, 2.051, 8.877], [5.82, 3.424, 5.955], [2.32, 3.63, 10.431], [7.395, 1.026, 10.837], [10.282, 3.018, 11.404], [9.778, 4.905, 14.825], [6.456, 7.503, 5.597], [2.982, 1.118, 10.265], [1.062, 6.137, 10.524], [7.07, 8.876, 7.812], [4.15, 8.006, 13.847], [6.609, 5.494, 11.467], [6.492, 5.165, 9.869], [5.396, 2.791, 11.804], [2.075, 0.693, 11.54], [9.853, 9.917, 10.698], [3.097, 2.569, 7.988], [2.08, 8.963, 5.792], [1.762, 10.338, 6.622], [2.645, 7.499, 6.274], [8.332, 1.097, 7.272], [2.472, 10.2, 8.066], [7.482, 9.965, 5.452], [10.321, 6.966, 8.322], [2.368, 8.515, 10.165], [4.007, 6.961, 5.584], [0.316, 5.638, 9.178], [4.798, 9.945, 16.983], [2.395, 1.121, 5.868], [9.432, 9.993, 9.136], [6.382, 4.019, 12.117], [0.201, 0.15, 6.952], [9.241, 6.435, 7.2], [7.943, 5.784, 7.892], [9.48, 3.034, 10.003], [3.154, 8.936, 8.8], [0.651, 0.322, 10.899], [3.305, 2.575, 9.626], [5.884, 4.93, 5.299], [6.353, 4.81, 22.427], [6.355, 8.311, 22.42], [8.88, 1.317, 22.621], [1.838, 8.292, 19.921], [8.878, 8.315, 22.618], [5.096, 1.31, 24.004], [8.092, 1.344, 19.921], [10.346, 4.813, 24.016], [3.626, 8.307, 22.611], [3.71, 4.619, 16.927], [9.112, 3.464, 15.104], [1.106, 1.323, 22.423], [5.434, 6.718, 16.652], [7.847, 5.082, 17.272], [5.098, 4.808, 24.01], [10.454, 10.375, 18.135], [7.735, 2.988, 16.419], [6.386, 3.062, 24.384], [4.783, 2.903, 10.261], [1.102, 4.811, 22.433], [10.346, 8.314, 24.005], [6.718, 10.13, 17.308], [1.392, 4.922, 20.242], [3.947, 3.056, 24.439], [2.284, 10.027, 20.747], [8.497, 10.279, 18.406], [1.138, 10.065, 24.367], [2.151, 3.997, 14.12], [2.515, 10.061, 22.9], [1.104, 8.309, 22.422], [3.63, 1.314, 22.614], [3.948, 10.058, 24.425], [3.541, 1.989, 15.991], [1.73, 1.346, 20.107], [5.07, 4.44, 20.736], [7.77, 3.222, 20.744], [9.197, 6.569, 24.438], [10.35, 1.315, 24.008], [6.357, 1.321, 22.425], [2.511, 3.061, 22.913], [10.352, 8.67, 19.545], [6.386, 10.062, 24.372], [3.806, 7.779, 19.097], [7.762, 6.563, 22.909], [7.428, 6.881, 16.39], [8.878, 4.814, 22.63], [1.353, 1.301, 18.043], [3.948, 6.564, 24.436], [8.326, 8.361, 19.75], [7.765, 10.065, 22.908], [2.142, 3.132, 20.777], [10.304, 8.397, 11.005], [8.163, 4.694, 19.318], [3.582, 1.046, 19.051], [5.095, 8.308, 23.999], [2.51, 6.558, 22.912], [9.199, 10.064, 24.436], [3.111, 0.362, 17.209], [1.137, 6.565, 24.384], [7.762, 3.065, 22.915], [5.012, 2.637, 20.456], [8.277, 2.737, 18.327], [7.839, 9.978, 20.806], [6.292, 0.892, 18.934], [8.109, 6.513, 20.494], [7.404, 1.068, 16.069], [2.112, 6.629, 20.936], [1.592, 6.375, 18.566], [9.199, 3.063, 24.443], [6.386, 6.562, 24.376], [1.138, 3.06, 24.386], [3.627, 4.81, 22.627], [9.242, 9.675, 14.583], [2.23, 8.826, 13.971], [10.192, 1.056, 19.863], [8.592, 8.421, 13.36], [7.077, 8.135, 18.173], [3.444, 4.962, 19.613], [4.299, 2.787, 12.989], [0.415, 5.23, 15.922], [5.338, 6.432, 11.985], [1.698, 9.2, 17.892], [4.117, 6.2, 18.016], [4.981, 1.448, 19.525], [2.576, 7.175, 16.151], [7.976, 6.82, 13.453], [6.572, 6.965, 14.293], [2.496, 10.098, 15.316], [2.824, 10.048, 12.376], [0.335, 8.118, 15.04], [9.44, 7.315, 17.347], [10.129, 4.691, 19.496], [10.427, 4.877, 13.299], [1.814, 1.938, 12.556], [0.786, 7.113, 16.81], [1.386, 3.897, 12.31], [5.962, 3.519, 15.642], [4.079, 3.599, 15.014], [5.984, 5.238, 19.221], [8.728, 6.144, 14.79]]}, "run_times": ["melt and quench of 2 cells with the learned potential PET-MAD, 64 runs (172 atoms): 2,895 to 4,950 s each on 4 vCPUs (AMD EPYC, Intel Xeon).", "r²SCAN relaxation, 128 runs (172 atoms): 465 to 4,455 s each on 16 vCPUs (AMD EPYC, Intel Xeon).", "HSE06 single point, 4 runs (172 atoms): 569 to 924 s each on 16 vCPUs (AMD EPYC)."]}